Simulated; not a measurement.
{"formula": "Mn4Pd5Au", "space_group": "C2/m", "property": "plasma frequency and Fermi velocity", "method": {"name": "r²SCAN", "program": "The DFT code and BoltzTraP2 26.3.1", "known_error": "In our tests on 28 metals, its plasma frequencies missed the measured ones by 13% in the median and were mostly too high, most of all in the magnets Fe and FeSn, at 1.7 and 2.6 times the measured."}, "notes": ["BoltzTraP2 interpolated the bands from 528 irreducible k-points. The sums over the Fermi surface are at 300 K, without spin–orbit coupling. The plasma frequency is Drude's, unscreened. All electrons are taken to have one mean free path λ, which isn't calculated. Correlations that make electrons heavier are left out.", "These are the figures of the magnetic order that is given, and can change much with that order.", "The remaining notes are on the crystal's structure and ground state.", "r²SCAN can give a metal moments that are too large, or that the real one lacks, and can choose the wrong order.", "r²SCAN's large moments on Mn made several metals' volumes over 5% too large in our tests."], "structure": {"cell": {"a": 14.159, "b": 4.009, "c": 5.479, "beta": 104.45}, "sites": [["Mn", "4i", 0.2013, 0, 0.6095], ["Mn", "4i", 0.4022, 0, 0.1732], ["Pd", "2a", 0, 0, 0], ["Pd", "4i", 0.2046, 0, 0.1124], ["Pd", "4i", 0.3938, 0, 0.6749], ["Au", "2c", 0, 0, 0.5]], "relaxed_in": "r²SCAN", "starting_structure": "a calculated one from the Alexandria database"}, "values": {"plasma_frequency_eV": 3.21, "rms_fermi_velocity_1e5_m_per_s": 5.74, "resistivity_times_mean_free_path_1e-16_ohm_m2": 29.9, "lowest_plasma_frequency_eV": 2.7, "highest_plasma_frequency_eV": 3.81, "resistivity_times_mean_free_path_along_best_axis_1e-16_ohm_m2": 23.9, "resistivity_times_mean_free_path_along_worst_axis_1e-16_ohm_m2": 42.9}, "ground_state": {"method": "r²SCAN", "program": "dft", "energy_above_hull_meV_per_atom": 15, "magnetic_order": "antiferromagnetic"}, "notes_on_the_results": {"notes": ["The plasma frequency is 3.81 eV at 10° from c, 3.02 along b and 2.70 at 10° from the normal to the bc plane, with a root mean square of 3.21. On their own k-mesh, these sums have 0.18 states per eV and atom at the Fermi level.", "The resistivity times λ is 23.9 × 10⁻¹⁶ Ω m² at 11° from c, 28.5 along b and 42.9 at 11° from the normal to the bc plane, with a harmonic mean of 29.9."]}, "run_times": {"this_property": ["r²SCAN single point with band energies, 8 runs (20 atoms, 288 k-points, spin-polarised): from 53 s (bands at 77 k-points) to 1.8 min (bands at 264 k-points) on 16 vCPUs (AMD EPYC), summing to 11 min.", "BoltzTraP2, band interpolation and Boltzmann transport, 3 runs (20 atoms): from 5 s (12 bands, 77 irreducible k-points) to 7 s (14 bands, 528 irreducible k-points) on 4 vCPUs (Intel Xeon), summing to 19 s.", "Together these used 3.0 vCPU-hours."]}}